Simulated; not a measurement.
{"formula": "MgAg8Au2", "space_group": "C2/m", "property": "Bader charges", "method": {"name": "r²SCAN, with Bader's analysis of the density", "program": "our DFT code", "known_error": "In our tests on over 100 crystals, our DFT code's and VASP's mean charges of an element differed by 0.01 e in the median, and by about 0.3 e at most, in perchlorates, where our DFT code's match a calculation with all the electrons."}, "notes": ["Sites are numbered by element in the order of the structure's list, and are given only where an element's atoms differ by 0.05 e or more.", "A Bader charge is not an oxidation state: in a salt it's usually smaller, and in an alloy it also counts how the atoms share the space.", "Our own script averages the atoms' charges, and gives any maximum of the density on a bond between two like atoms of a non-metal or metalloid to those atoms.", "Electrons between the atoms, as in an electride, count as an atom's unless the density has a maximum there.", "The values leave out spin–orbit coupling."], "values": {"mean_charges_e": {"Mg": 1.58, "Ag": -0.12, "Au": -0.32}, "charges_of_unlike_sites_e": {"Ag1": -0.04, "Ag2": -0.04, "Ag3": -0.17, "Ag4": -0.22}, "mean_basin_volumes_Å3": {"Mg": 6.2, "Ag": 18.2, "Au": 19.6}}, "structure": {"cell": {"a": 14.806, "b": 4.108, "c": 6.515, "beta": 105.36}, "sites": [["Mg", "2a", 0, 0, 0], ["Ag", "4i", 0.0903, 0, 0.4547], ["Ag", "4i", 0.1819, 0, 0.9109], ["Ag", "4i", 0.3647, 0, 0.817], ["Ag", "4i", 0.4536, 0, 0.2711], ["Au", "4i", 0.2725, 0, 0.3619]], "relaxed_in": "r²SCAN", "starting_structure": "a calculated one from the Alexandria database"}, "ground_state": {"method": "r²SCAN", "program": "our DFT code", "energy_above_hull_meV_per_atom": 52, "magnetic_order": "none"}, "run_times": {"this_property": ["Our DFT code, r²SCAN single point with Bader charges (11 atoms, 450 k-points): 18 s on 16 vCPUs (Intel Xeon)."]}}